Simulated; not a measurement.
{"formula": "CuV(PO4)2", "space_group": "P2_1/m", "property": "lattice thermal conductivity", "of": {"temperature_K": 600}, "method": {"name": "the phonons' Boltzmann equation with three-phonon, four-phonon and isotope scattering but none by spins, and wave-like tunnelling between branches, on forces from r²SCAN", "program": "The DFT code, phono3py 4.13 and FourPhonon 1.3, with our own scripts for the force constants", "known_error": "In our test of r²SCAN near 300 K on 44 crystals that are bonded in three dimensions, it lay typically 13% above single crystals' measured values and 50% above polycrystals', and one in ten was off by a factor of 2. None of those was a metal or a magnet, or held hydrogen."}, "notes": ["The crystal is taken as perfectly ordered, and any mixing of its elements on one kind of site, as in a solid solution, would usually lower the conductivity, and greatly if their masses differ widely.", "The conductivity is a mean over directions, for the perfect lattice as it is at 0 K, whether or not that survives to this temperature.", "The force constants were fitted to the forces in 36 randomly displaced supercells, with Born charges found by perturbation theory with PBEsol+U, on the crystal as relaxed in that, with a U of 7 eV on Cu and 2.4 eV on V.", "The forces are those of the antiferromagnetic state that was calculated, at 0 K. Heat that the spins carry is left out, and so is their scattering of phonons. That scattering would lower the lattice's part, above all where the spins are disordered. In our test at 300 K, MnF₂, MnO and MnTe, and NiO and Fe₂O₃ with a U, came out at 0.7 to 1.4 times their measured conductivities, but Cr₂O₃ at 3.4 times.", "The strongest bonds set the cubic forces' share, which says little of a loosely held atom.", "The carriers' medians are weighted by the heat that each mode carries, and that of the free path needn't be the product of the other two. These medians follow whichever modes still carry the heat, so more scattering can raise them.", "The carriers' speed along a direction is only its part that way, and the figures that name no direction are of the mean.", "Branches are counted from the lowest at each wavevector.", "The phonons' mesh has 315 wavevectors, and a listed mode's share of the heat is that of all its equivalent wavevectors together. The modes nearest Γ also stand for the longer waves that the mesh misses, so their shares, and those of the lowest frequencies, depend on the mesh. The four-phonon rates are sampled at random, so the lifetime and share of a mode that is scattered mostly that way can be far off.", "Tunnelling between branches is in the conductivity, and is left out of the shares of the heat and of the medians.", "An element's sites are numbered in the order in which the structure lists them.", "The heat capacity and the diffusivity too are the vibrations' alone.", "Wavevectors q are in the reciprocal axes of the conventional cell.", "The remaining notes are on the crystal's structure and ground state.", "r²SCAN binds monovalent Cu in oxides too weakly against divalent Cu and the metal, by about 0.1 eV for each Cu atom in our test against measurement. So it makes Cu₂O unstable against CuO and Cu, though the real one is stable.", "r²SCAN can choose the wrong magnetic order, or give one to a crystal that really has none."], "caution": "The crystal's structure or ground state is in some doubt; see the notes after the results.", "structure": {"cell": {"a": 4.779, "b": 5.818, "c": 9.715, "beta": 92.8}, "sites": [["Cu", "2e", 0.1052, 0.25, 0.2132], ["V", "2e", 0.4352, 0.25, 0.7179], ["P", "2e", 0.5929, 0.25, 0.4105], ["P", "2e", 0.8855, 0.25, 0.9031], ["O", "2e", 0.1924, 0.25, 0.8678], ["O", "2e", 0.2777, 0.25, 0.3897], ["O", "2e", 0.6775, 0.25, 0.5645], ["O", "2e", 0.857, 0.25, 0.0564], ["O", "4f", 0.2838, 0.5518, 0.1711], ["O", "4f", 0.2773, 0.5344, 0.6596]], "relaxed_in": "r²SCAN", "starting_structure": "a calculated one from the Materials Project"}, "values": {"conductivity_W_per_m_K": 3.3, "conductivity_by_axis_W_per_m_K": {"a": 2.7, "b": 3.8, "c": 3.4}, "principal_conductivities_W_per_m_K": [2.0, 3.8, 4.2], "isotopically_pure_conductivity_W_per_m_K": 3.3, "conductivity_in_100_nm_grains_W_per_m_K": 2.7, "conductivity_by_axis_within_one_100_nm_grain_W_per_m_K": {"a": 2.1, "b": 3.2, "c": 2.7}, "frequency_below_which_heat_is_carried_in_100_nm_grains_cm-1": {"50%": 77, "90%": 309}, "percent_of_heat_by_the_lowest_three_branches_in_100_nm_grains": 56, "lattice_thermal_diffusivity_mm2_per_s": 1.0, "isochoric_heat_capacity_MJ_per_m3_K": 3.19, "heat_carriers": {"median_free_path_nm": 15, "median_speed_km_per_s": 3.0, "median_lifetime_ps": 4.4, "percent_of_heat_capacity_that_carries_half_the_heat": 0.76}, "heat_carriers_along_the_best_direction": {"median_speed_km_per_s": 2.7, "median_lifetime_ps": 7.7, "percent_of_heat_capacity_that_carries_half_the_heat": 0.26}, "heat_carriers_along_the_worst_direction": {"median_speed_km_per_s": 1.7, "median_lifetime_ps": 5.0, "percent_of_heat_capacity_that_carries_half_the_heat": 0.4}, "frequency_below_which_heat_is_carried_cm-1": {"50%": 65, "90%": 251}, "percent_of_heat_by_frequency_cm-1": {"0 to 50": 37, "50 to 100": 32, "100 to 150": 14, "150 to 200": 5, "200 to 250": 3, "250 to 300": 2, "300 to 350": 1, "350 to 400": 1, "400 to 450": 1, "450 to 500": 0, "over 500": 5}, "percent_of_heat_by_branch": {"1": 22, "2": 26, "3": 16, "4": 5, "5": 5, "6": 4, "7 to 72": 21}, "modes_that_carry_the_most_heat": [{"branch": 2, "at": "q = (0, 1/7, 0)", "equivalent_wavevectors": 2, "frequency_cm-1": 32, "speed_km_per_s": 3.9, "lifetime_ps": 32, "percent_of_heat": 3.5}, {"branch": 1, "at": "q = (1/9, 0, 0)", "equivalent_wavevectors": 2, "frequency_cm-1": 21, "speed_km_per_s": 3.0, "lifetime_ps": 57, "percent_of_heat": 3.5}, {"branch": 2, "at": "q = (1/9, 1/7, 0)", "equivalent_wavevectors": 4, "frequency_cm-1": 45, "speed_km_per_s": 4.3, "lifetime_ps": 14, "percent_of_heat": 3.1}, {"branch": 2, "at": "q = (0, 0, 1/5)", "equivalent_wavevectors": 2, "frequency_cm-1": 25, "speed_km_per_s": 3.7, "lifetime_ps": 33, "percent_of_heat": 2.6}, {"branch": 2, "at": "q = (0, 1/7, 1/5)", "equivalent_wavevectors": 4, "frequency_cm-1": 49, "speed_km_per_s": 4.5, "lifetime_ps": 11, "percent_of_heat": 2.6}, {"branch": 3, "at": "q = (1/9, 0, 0)", "equivalent_wavevectors": 2, "frequency_cm-1": 40, "speed_km_per_s": 5.0, "lifetime_ps": 14, "percent_of_heat": 2.3}, {"branch": 3, "at": "q = (0, 0, 1/5)", "equivalent_wavevectors": 2, "frequency_cm-1": 42, "speed_km_per_s": 5.6, "lifetime_ps": 11, "percent_of_heat": 2.0}, {"branch": 1, "at": "q = (0, 1/7, 0)", "equivalent_wavevectors": 2, "frequency_cm-1": 22, "speed_km_per_s": 2.9, "lifetime_ps": 28, "percent_of_heat": 1.7}], "heat_capacity_weighted_anharmonic_linewidth_percent_of_frequency": 3.8, "cubic_forces_at_classical_thermal_displacements_percent_of_harmonic": 19, "four_phonon_percent_of_heat_carrying_phonons_scattering": 16, "tunnelling_percent_of_conductivity": 18}, "ground_state": {"method": "r²SCAN", "program": "dft", "energy_above_hull_meV_per_atom": 35, "magnetic_order": "antiferromagnetic", "kind_of_order_is_decided_in_this_method": false}, "notes_on_the_results": {"notes": ["The direction of the lowest principal value lies 34° from a.", "The conductivity would be 18% higher without four-phonon scattering, and unchanged in the relaxation-time approximation.", "Our own correction for the longest sound waves, which phono3py's mesh samples poorly, gives 12% of the conductivity.", "The grains' walls are taken to scatter every phonon. The conductivity in grains includes 0.59 W/(m K) of tunnelling, which was calculated again with the walls' scattering added to the modes' widths. The values by axis within one grain include tunnelling.", "Tunnelling isn't calculated again for the mean values without four-phonon scattering and with one isotope of each element, but is held at 0.59 W/(m K).", "By the fitted force constants, the lowest optical mode at Γ is 66 cm⁻¹, moving the atoms mostly along a, with 39% of its kinetic energy on Cu, 35% on O (16% on O5), 13% on V and 13% on P; and the lowest mode of the waves that double the cell, at q = (0, 0, 1/2), is 47 cm⁻¹, moving the atoms mostly along a, with 39% of its kinetic energy on O (15% on O5), 28% on Cu, 17% on P (13% on P2) and 15% on V. A mode can be low because its atoms are heavy, so these shares needn't show which atom is held most loosely.", "A separate calculation of its harmonic spectrum, by frozen waves, found no imaginary mode at its own wavevectors.", "The remaining notes are on the crystal's structure and ground state.", "The magnetic order is undecided, since the lowest states are too close to rank with confidence.", "Without a U, the gap in r²SCAN of a compound with moments on an open d shell can be several times too narrow."]}, "run_times": {"this_property": ["Drawing of randomly displaced supercells: 3 s on 4 vCPUs (AMD EPYC).", "r²SCAN single point, 40 runs (spin-polarised): from 59 s (144 atoms, 4 k-points) to 7.5 min (240 atoms, 8 k-points) on 16 vCPUs, summing to 1.9 h.", "PBEsol+U single point, 3 runs (48 atoms, spin-polarised): from 9 s (16 k-points) to 26 s (84 k-points) on 16 vCPUs (AMD EPYC), summing to 45 s.", "PBEsol+U search for the lowest filling of the orbitals (48 atoms, 9 k-points, spin-polarised, light settings): 2.7 min on 4 vCPUs (AMD EPYC).", "PBEsol+U relaxation (48 atoms, 16 k-points, spin-polarised, 8 steps): 25 s on 16 vCPUs (AMD EPYC).", "PBEsol+U single point with band energies, 3 runs (48 atoms, 84 k-points, spin-polarised): from 33 s (bands at 38 k-points) to 45 s (bands at 73 k-points) on 16 vCPUs, summing to 1.9 min.", "PBEsol+U DFPT permittivity and Born charges with their ground state (48 atoms, 40 k-points, further k-points of its own for the field's response, spin-polarised): 2.3 min on 16 vCPUs (AMD EPYC).", "phono3py and FourPhonon, phonon Boltzmann transport with three-phonon scattering and randomly sampled four-phonon processes, after a fit of force constants to given forces (24 atoms, 315 three-phonon q-points): 10 min on 16 vCPUs (AMD EPYC).", "Together these used 34 vCPU-hours."]}}